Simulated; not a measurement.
{"formula": "TiFeCoZn", "space_group": "Pmmm", "property": "magnetic ground state among collinear orders", "method": {"name": "r²SCAN", "program": "dft", "known_error": "On metals of V to Ni other than oxides and halides in our tests, it told rightly whether a magnet has a net moment or is an antiferromagnet in 82 of 96, made strong magnets' net moments 14% too large on average, and gave moments to 13 of 22 that have no magnetic order. Its competing phases and elements may have used any of our builds. Put on one zero, their energies agreed within 0.13 meV per atom in nine of ten, but about one magnetic run in fifty ended in another state."}, "notes": ["The moments are spins alone, and a site's is that within a sphere whose radius is about 0.4 of its atom's shortest bond.", "r²SCAN puts the magnetic metals Cr, Fe and Co too low in energy beside many of their compounds, so one that has been made can seem unstable, most of all where that element is among its competing phases.", "Plain r²SCAN's moments in the antiferromagnetic metals that we tested were about right where the measured ones are large, but 1 to 2 μB too high where those are about 2 μB or less. Plain r²SCAN also gives moments, small or large, to many metals that have no magnetic order."], "caution": "Some of these results are doubtful; see the notes after them.", "values": {"magnetic_order": "antiferromagnetic", "kind_of_order_is_decided_in_this_method": true, "net_moment_μB_per_formula_unit": 0.0, "site_moments_μB": {"Fe": [2.44, -2.44], "Co": [1.38, -1.38]}, "list_of_orders": [{"order": "the ground state's order (spins opposed in none of the Co–Fe pairs at 2.81 Å and all of the Fe–Fe pairs at 3.20 Å)", "energy_meV_per_magnetic_atom": -75}, {"order": "Co opposed to Fe (spins opposed in all of the Co–Fe pairs at 2.81 Å and none of the Fe–Fe pairs at 3.20 Å) (0.9 μB on Co)", "energy_meV_per_magnetic_atom": -16.5}, {"order": "parallel spins on Fe and Co with Ti opposed", "energy_meV_per_magnetic_atom": 0}]}, "structure": {"cell": {"a": 3.203, "b": 4.039, "c": 3.917}, "sites": [["Ti", "1a", 0, 0, 0], ["Fe", "1f", 0.5, 0.5, 0], ["Co", "1d", 0.5, 0, 0.5], ["Zn", "1g", 0, 0.5, 0.5]], "relaxed_in": "r²SCAN", "starting_structure": "a calculated one from the Alexandria database"}, "ground_state": {"method": "r²SCAN", "program": "dft", "energy_above_hull_meV_per_atom": 169}, "notes_on_the_results": {"notes": ["By their coarse meshes of k-points, the list's energies can be several meV off.", "Spins are parallel out to 2.81 Å, and opposed in all of the Co–Co pairs at 3.20 Å and in all of the Fe–Fe pairs at 3.20 Å. The spins form alternating (100) layers, 3.2 Å apart.", "This is the lowest state found from 23 collinear starts. The list's distances and energies, per Fe or Co atom, are from rougher runs with fewer k-points, on one structure close to the final one. With the two compared states relaxed and with the full k-points, this state lies 41 meV per Fe or Co atom below the state whose large Fe and Co spins are parallel. The list leaves out further states, from +2.8 up."]}}